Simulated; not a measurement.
{"compound": "In(hfac)3", "formula": "C15H3F18InO6", "g_per_mol": 736.0, "ligands_with_charges_guessed_from_their_bond_lengths": {"hfac": "FC(F)(F)C(=O)C=C([O-])C(F)(F)F, bound by 2 O in the start"}, "crystal": "This packing is hypothetical. The start is the measured structure of Cr(hfac)3 (at 91 K, Philip G. Jessop et al., 2002, doi:10.1021/ic020057h; COD 4318157), with its Cr replaced by In. A real crystal of the compound, if there is one, may pack or join in another way, which would probably make it less volatile. As it's used here, it's in P2_1/c and is made of molecules, with 4 C15H3F18InO6 in a primitive cell.", "method": "Plane-wave PAW DFT in VASP 6.6.1, at 520 eV, without spin–orbit coupling. rev-vdW-DF2 relaxed the crystal, with its cell and in its starting symmetry unless a mode at Γ proved clearly unstable, and the free molecule. r²SCAN-D4, r²SCAN+rVV10 and, in all but the dearest crystals, PBE0-D4 are single points on those structures. The compound is taken to stay this crystal and to evaporate whole: melting, other crystal forms, the loss of a ligand and decomposition weren't calculated, so a value doesn't show that it can be sublimed. Each molecule is in a cube that keeps it over 9 Å from its images, with a dipole correction. The crystal's k-mesh is 2×2×1 for its energies, in a primitive cell of 8.8×13.0×19.5 Å, and repeats over at least 10.5 Å for its relaxation. PBE0's exact exchange is cut off at 7 Å in both phases. No larger or smaller molecule was tried in the vapour. Its vibrations weren't calculated, so it has no vapour pressure, and the crystal's stability is untested.", "known_errors": ["In a check against measurements, rev-vdW-DF2 met our marks for enthalpies and temperatures, but missed our mark for changes between like compounds. They're mostly halides, carbonyls, cyclopentadienyls and β-diketonates, with no amide or alkoxide. Some vibrations, single points and gases' shapes were redone after its first scores.", "On 69 measured crystals the enthalpy's mean error was 13% in rev-vdW-DF2, 13% in r²SCAN-D4, 19% in r²SCAN+rVV10 and 11% in PBE0-D4, with biases of +8%, +3%, +17% and +3%. Part of that is the measurements', as two of one compound differ by 13% on average, in the 39 that have several. In rev-vdW-DF2 the change between 92 like pairs was off by 14 kJ/mol (81% of its mean size), with the right sign in 40 of the 53 changes of 10 kJ/mol or more.", "On 29, the kelvins at which a measured pressure is reached were off by 8%, 12%, 8% and 12%, in that order of methods, and the pressures by a mean 1.0, 1.6, 1.0 and 1.7 powers of ten. For the 16 metal-organics, hypothetical packings included, log10 of the calculated pressure over the measured one averaged +1.2, +1.9, +0.1 and +2.4, and 9 M(acac)3's entropies of sublimation were 12 to 20% too high, which r²SCAN+rVV10's high enthalpies offset.", "Hypothetical packings were off by 24% in 25 enthalpies and 15% in 6 temperatures, in rev-vdW-DF2. The worst temperature, ZrBr4's, was off by -44%.", "A second DFT program, our DFT code, repeated 44 early crystals' static energies on the same structures. It differed by a mean 1.5% in r²SCAN+rVV10, but was always lower in rev-vdW-DF2: by 4 to 7% for compounds with carbon, and by up to 18% for halides.", "In small crystals, 680 eV (six tested) or finer grids (five) moved the static energies by 0.6% at most. Another 3 Å on the least vacuum and the mesh's least repeat (eleven) moved them by up to 0.3%, or 2% in SbI3. A larger cell for the vibrations moved six crystals' entropies by up to 1.6%, and their lowest optical modes by up to 7%, but in 39 whose first cell had forces of over 0.04 eV/Å it moved the entropy by up to 6%, and in 17 of those a low mode by 10 to 58%. ", "For a random 30 early molecules of over 35 atoms, a longer search of the gas's shapes, from another seed, gained at most 0.6 kJ/mol (0.3% of the static energy). "], "spin": {"net_unpaired_electrons": "0", "about": "No other spin of the crystal's own molecule was calculated."}, "sublimation": [{"change": "In(hfac)3, crystal → In(hfac)3, gas", "static_energy_kJ_per_mol": {"rev-vdW-DF2": 122.0, "r²SCAN-D4": 124.7, "r²SCAN+rVV10": 154.6, "PBE0-D4": 106.7, "range": "47.9 kJ/mol, 38% of their mean size"}, "enthalpy_at_298_K_kJ_per_mol_guessed_as_2RT_less": {"rev-vdW-DF2": 117.0, "r²SCAN-D4": 119.7, "r²SCAN+rVV10": 149.7, "PBE0-D4": 101.7, "range": "48.0 kJ/mol, 39% of their mean size"}}], "parts_of_the_first_static_energy_kJ_per_mol": {"parting_the_rigid_molecules_in_rev-vdW-DF2": 128.5, "their_relaxing_in_the_gas_in_rev-vdW-DF2": -6.5, "the_D4_term_of_r²SCAN-D4": 78.3, "the_D4_term_of_PBE0-D4": 127.6}, "in_rev-vdW-DF2": {"mean_bonds_Å": {"relaxed_crystal": {"In–O": 2.158}, "gas": {"In–O": 2.16}}, "crystal": {"density_g_per_cm3": 2.2, "short_contacts_between_molecules_Å": {"F···C": 2.89, "F···F": 2.7, "F···H": 2.56, "In···F": 3.98}, "space_group": "P2_1/c", "hall_symbol": "-P 2ybc", "cell_Å_and_degrees": [8.781, 12.977, 21.115, 90.0, 112.547, 90.0], "fractional_sites": "In 0.7331 0.9816 0.7779; F 0.6860 0.3194 0.8768; F 0.8670 0.2756 0.9784; F 0.9462 0.2971 0.8925; F 0.6325 0.8176 0.9571; F 0.6502 0.9552 0.0202; F 0.8753 0.8809 0.0204; F 0.6012 0.1133 0.5151; F 0.7688 0.9826 0.5579; F 0.8472 0.1398 0.5949; F 0.2014 0.1744 0.6457; F 0.1394 0.0467 0.5714; F 0.1534 0.0195 0.6762; F 0.3135 0.9420 0.8275; F 0.2820 0.8435 0.9062; F 0.3080 0.7741 0.8157; F 0.8412 0.6335 0.6559; F 0.6631 0.7517 0.5973; F 0.6038 0.6488 0.6674; O 0.7837 0.1289 0.8292; O 0.6970 0.9237 0.8662; O 0.7682 0.0401 0.6888; O 0.4761 0.0218 0.7251; O 0.9893 0.9334 0.8234; O 0.6896 0.8345 0.7266; C 0.7544 0.0792 0.9342; C 0.4822 0.0641 0.6148; C 0.9724 0.7891 0.7489; C 0.7843 0.1470 0.8888; C 0.7189 0.9745 0.9206; C 0.6516 0.0584 0.6311; C 0.4090 0.0485 0.6625; C 0.0518 0.8608 0.8005; C 0.8009 0.7820 0.7164; C 0.8230 0.2609 0.9102; C 0.7158 0.9062 0.9800; C 0.7166 0.0748 0.5737; C 0.2224 0.0711 0.6384; C 0.2411 0.8546 0.8374; C 0.7279 0.7019 0.6590; H 0.7647 0.1088 0.9840; H 0.4024 0.0839 0.5624; H 0.0475 0.7348 0.7343"}, "gas": {"In(hfac)3": {"search": "The learned potential OrbMol-v2 relaxed 16 shaken starts, with any groups turned, and no other isomer tried. DFT relaxed the shape that it has in the crystal's start, and the potential's lowest. They ended within 0.3 kJ/mol.", "ligand_atoms_at_bonding_distance": "In has 6 O", "dipole_D": 0.08, "structure_Å": "In 0.143 -0.180 -0.064; F 2.752 -3.445 2.350; F 4.072 -3.955 0.670; F 4.267 -2.006 1.663; F 2.206 -3.954 -3.489; F 1.578 -2.010 -4.294; F 0.070 -3.458 -3.611; F -1.529 3.179 2.772; F -0.522 1.977 4.314; F -2.708 1.912 4.125; F -3.013 -3.453 1.785; F -4.476 -1.910 2.338; F -4.075 -2.330 0.220; F 3.398 2.969 -1.957; F 2.239 4.728 -1.333; F 3.187 3.449 0.179; F -2.290 4.385 -1.880; F -3.332 2.945 -0.589; F -3.028 2.495 -2.720; O 1.687 -1.363 0.856; O 0.479 -1.365 -1.828; O -0.288 0.913 1.759; O -1.463 -1.487 0.551; O 1.580 1.340 -0.603; O -1.310 1.100 -1.042; C 2.228 -2.806 -1.000; C -2.400 -0.116 2.300; C 0.043 3.086 -1.242; C 2.340 -2.307 0.302; C 1.326 -2.311 -1.948; C -1.383 0.838 2.407; C -2.355 -1.199 1.415; C 1.294 2.536 -0.938; C -1.141 2.342 -1.273; C 3.377 -2.944 1.253; C 1.301 -2.949 -3.354; C -1.546 1.986 3.426; C -3.503 -2.232 1.446; C 2.542 3.443 -1.014; C -2.460 3.061 -1.627; H 2.878 -3.626 -1.292; H -3.264 -0.023 2.952; H -0.007 4.143 -1.484"}}}, "run_times": ["r²SCAN single point on a molecule, to choose its spin, in VASP (43 atoms): 100 s on 16 vCPUs (AMD EPYC).", "rev-vdW-DF2 relaxation of a crystal and its cell in VASP (172 atoms): 5,747 s on 16 vCPUs (AMD EPYC).", "single points on a crystal, up to r²SCAN+rVV10, in VASP (172 atoms): 1,549 s on 16 vCPUs (AMD EPYC).", "single points on a crystal, up to PBE0, in VASP (172 atoms): 8,233 s on 32 vCPUs (AMD EPYC).", "rev-vdW-DF2 single point on a molecule in its crystal's shape, in VASP (43 atoms): 242 s on 16 vCPUs (AMD EPYC).", "a search of a molecule's shapes, with the learned potential OrbMol-v2 (43 atoms): 64 s on 8 vCPUs (Intel Xeon).", "rev-vdW-DF2 relaxation of a molecule in VASP, 2 runs (43 atoms): 3,037 to 4,847 s each on 16 vCPUs (AMD EPYC, Intel Xeon).", "single points on a molecule, up to r²SCAN+rVV10, in VASP (43 atoms): 1,035 s on 16 vCPUs (AMD EPYC).", "single points on a molecule, up to PBE0, in VASP (43 atoms): 1,406 s on 16 vCPUs (AMD EPYC)."]}